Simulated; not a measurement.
{"formula": "Sc6Ni5Ga", "space_group": "Cmmm", "property": "orbital make-up of the electronic states", "method": {"name": "r²SCAN, with Löwdin's projections of the states", "program": "our DFT code", "known_error": "In our tests on 61 crystals, our DFT code and VASP agreed within 0.05 eV on a centre and 1 point on a share nine times in ten, but another choice of orbitals often changes a share by 10 to 60% of itself, and typically moves a centre by 0.1 eV, or by 0.3 for an early metal's d and 0.7 for a metal's p."}, "notes": ["Our DFT code projects the states on free atoms' orbitals, made orthogonal by Löwdin's method, and our own script averages over energy, so counts and shares are approximate.", "A shell's centre is the mean energy of the middle 80% of its filled states, over all its element's atoms, and its marks are the means around their 10% and 90% points. Its count includes its share of the bonds, so a formally empty shell has one too.", "Energies are from the Fermi level, and states are counted down to −12 eV, or −17 for Sc 3d, Ga 4s and Ga 4p. A shell may have gaps between its marks, so its centre is a mean and needn't be a level. Weight in a distant band can pull a mark far out, and the centre too.", "Densities of states are of both spins, and are converged to about 5%, except beside narrow peaks and in dips. Those at the Fermi level are averaged over about 0.1 eV, so beside a steep edge they take in its tail.", "The rest of the states lies in shells that aren't named, such as most elements' outer s, or in no orbital, as between the atoms. Most metals' empty p shells aren't projected on, so their neighbours' counts and shares take in part of that weight.", "The d shell of Sc is wide enough to take in part of the neighbours' states, so its weight in the filled states and at the Fermi level can be too high."], "structure": {"cell": {"a": 4.502, "b": 13.489, "c": 6.371}, "sites": [["Sc", "4k", 0, 0, 0.2401], ["Sc", "8n", 0, 0.3292, 0.2464], ["Ni", "2b", 0.5, 0, 0], ["Ni", "4i", 0, 0.1665, 0], ["Ni", "4j", 0, 0.1617, 0.5], ["Ga", "2c", 0.5, 0, 0.5]], "relaxed_in": "r²SCAN", "starting_structure": "a calculated one from the Alexandria database"}, "values": {"filled_shells": {"Sc 3d": {"electrons_per_atom": 1.9, "centre_eV": -2.11, "lower_mark_eV": -3.9, "upper_mark_eV": -0.4}, "Ni 3d": {"electrons_per_atom": 8.9, "centre_eV": -2.04, "lower_mark_eV": -2.8, "upper_mark_eV": -1.2}, "Ga 4s": {"electrons_per_atom": 1.3, "centre_eV": -6.83, "lower_mark_eV": -7.9, "upper_mark_eV": -3.2}, "Ga 4p": {"electrons_per_atom": 2.8, "centre_eV": -2.5, "lower_mark_eV": -4.7, "upper_mark_eV": -0.5}}, "states_at_the_fermi_level_per_eV_per_atom": 0.7, "mean_states_per_eV_per_atom_in_ranges_from_the_fermi_level": {"−1.5 to 0 eV": 0.66, "−0.3 to 0 eV": 0.68, "0 to 0.3 eV": 0.68, "0 to 1.5 eV": 0.86}, "shares_at_the_fermi_level_percent": {"Sc 3d": 41, "Ni 3d": 32, "Ga 4p": 7, "the rest": 20}, "states_at_the_fermi_level_per_eV_per_atom_of_its_element": {"Sc 3d": 0.57, "Ni 3d": 0.53, "Ga 4s": 0.033, "Ga 4p": 0.62}}, "ground_state": {"method": "r²SCAN", "program": "our DFT code", "energy_above_hull_meV_per_atom": 24, "magnetic_order": "none"}, "notes_on_the_results": {"notes": ["Within 1.5 eV of the Fermi level the density of states, per eV and atom and averaged over about 0.1 eV, is highest (1.63) at +1.15 eV. It stays above half of that from +0.73 to +1.28 eV. Within 1.5 eV of the Fermi level it is lowest (0.34) at +1.40 eV."]}, "run_times": {"this_property": ["Our DFT code, r²SCAN single point with density of states (12 atoms, 384 k-points, 2,475-point k-mesh for the density of states): 2.5 min on 16 vCPUs (Intel Xeon)."]}}